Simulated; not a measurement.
{"film": "amorphous SiOₓ with x = 1.75", "guest": "Na", "method": "Plane-wave PAW DFT in our DFT code, at Γ, in fixed periodic cells with one added atom of the guest. Many starts were proposed by a learned potential, and r²SCAN found every structure here, with a cutoff of 330 eV, coarse grids and a held total spin. Energies are single points at those structures, with a free spin and the program's search for lower electronic states, in r²SCAN, r²SCAN+rVV10 and PBEsol at 570 eV, and in HSE06 and DD-PBE0 at 510 eV. (The cutoffs are smooth, and the program's warnings quote their upper ends, 10% higher.) Another method may prefer another site, spin or path than r²SCAN's. DD-PBE0 is PBE0 with 1/ε∞ of exact exchange, here 0.43. A full shell with a wide gap was tested for a magnetic state only in r²SCAN. There is no spin–orbit coupling, and no thermal or zero-point term. A cell's highest filled and lowest empty Kohn–Sham levels are given where they lie at the guest, shifted for its images, which can put them outside the gap.", "cells": "The film is modelled by 5 periodic cells, with no surface, which were chosen from 12 for a low energy and a wide gap. Each was built from chosen groups, with no dangling bond, by Wooten, Winer and Weaire's bond switching on our own rough springs, at a chosen 2.2 g/cm³, so its chemistry is assumed, and a deposited film has more defects. The learned potential PET-MAD-S 1.6 then relaxed each, with or without a brief anneal, and kept whichever of 30 or more local disturbances lowered it, and r²SCAN+rVV10 relaxed it to zero stress. This record uses 2 of them.", "check_against_measurements": "We found no measured energy of solution or charge level to check these against. Ten ions' bonds in silica, two silicate glasses and As₂Se₃ were a mean of 3.7% from those in X-ray absorption, and mostly too long, which missed our mark of 3%. The measured ions have compensating charges nearby, which these lack, and six are in a glass of another composition.", "known_errors": "Cells scatter by a median 0.14 eV, and in 10 trials another seed's first search moved the stablest energy by a mean of 0.15 eV (each about 6% of a typical one), and at worst by 0.65 eV. In cells four times as large, 9 energies at charge +1 moved by a mean of 0.02 eV (about 1%), 16 at +2 by 0.10 eV (2%), and 10 at higher charges by 0.25 eV (5%), and at worst by 0.53 eV. About a tenth of charged sites have a potential that is centred away from the guest, and can be further off. VASP's r²SCAN, at the same structures, differed from 21 energies of solution by a mean of 0.04 eV (1.5%). A search twice as hard found a site over 0.1 eV lower for 16 of 81 charges, and ended that much higher for 3. Real films have rarer and deeper sites, and other defects, than a few small cells do, and their density may differ.", "film_alone": {"atoms_in_a_cell": {"Si": 40, "O": 70}, "density_g_per_cm3": 2.28, "r²SCAN_permittivity_at_Γ_as_a_median_of_three_cells": {"static": 4.16, "optical": 2.35}, "gap_at_Γ_eV": {"r²SCAN": 4.88, "r²SCAN+rVV10": 4.83, "PBEsol": 4.38, "HSE06": 5.78, "DD-PBE0": 8.06}}, "definitions": "An energy of solution is that of moving one atom from its own crystal (bcc Na, relaxed in each semilocal method on a dense mesh), or from the vacuum, to the lowest site found in a cell. Any electrons go to or from the middle of that method's gap. A real contact sets another Fermi level, and each eV higher adds the charge × 1 eV, so a negative energy needn't mean that the metal dissolves. A charge is the whole cell's, and needn't be the guest's oxidation state. Its images are corrected by Kumagai and Oba's scheme. Charges from 0 to +1 were tried. A learned potential relaxed over 100 starts in a cell, in its voids and its bonds, and at each charge r²SCAN relaxed the lowest few and some others. The guest replaces no atom, so a slow reaction with the film could end lower. A charge has values only if r²SCAN leaves no loose electron, hole or spin in the film in at least half of the cells, though the film's own bonds may take up or give a pair of electrons. A level under 0 or over the gap lies in a band. Two of the film's atoms count as bonded up to 0.33 Å over their covalent radii's sum, unless both are Si, Ge, B or P and they share two or more N, O or C neighbours. A bond is listed as broken or made only if their distance also changes by over 0.5 Å, and a metal's contacts with metals, Si or Ge aren't listed.", "stablest_charge_at_mid-gap": {"r²SCAN": "+1", "r²SCAN+rVV10": "+1", "PBEsol": "+1", "HSE06": "+1", "DD-PBE0": "+1"}, "its_mean_energy_of_solution_eV": {"from_its_crystal": {"r²SCAN": -1.03, "r²SCAN+rVV10": -1.13, "PBEsol": -0.91}, "from_the_free_atom": {"r²SCAN": -2.11, "r²SCAN+rVV10": -2.27, "PBEsol": -2.06, "HSE06": -2.03, "DD-PBE0": -2.18}}, "references'_moments_μB": {"the_free_atom": 1.0}, "methods_agree_on": {"the_sign_from_its_crystal": true, "the_sign_from_the_free_atom": true}, "by_charge": {"+1": {"mean_from_its_crystal_eV": {"r²SCAN": -1.03, "r²SCAN+rVV10": -1.13, "PBEsol": -0.91}, "mean_from_the_free_atom_eV": {"r²SCAN": -2.11, "r²SCAN+rVV10": -2.27, "PBEsol": -2.06, "HSE06": -2.03, "DD-PBE0": -2.18}, "r²SCAN_lowest_sites": {"cell 1": {"from_its_crystal_eV": -1.0, "charge_correction_in_that_eV": 0.39, "film's_bonds_changed": "none", "neighbours_Å": "O 2.29, O 2.34, O 2.38, O 2.47, O 2.62, O 2.84", "cell's_moment_μB": 0, "atoms_within_3.6_Å_of_the_guest_xyz": "O -1.10 0.88 -1.81; O 0.16 -2.33 -0.21; O 1.24 0.09 2.03; O -1.48 -1.27 1.52; O 2.58 -0.45 -0.17; O -2.29 1.65 0.35; Si -1.03 -2.68 0.87; Si 2.73 0.10 1.36; Si -2.23 1.94 -1.24; Si -0.53 0.62 -3.34; O 0.15 -0.83 -3.37"}, "cell 2": {"from_its_crystal_eV": -1.06, "charge_correction_in_that_eV": 0.42, "film's_bonds_changed": "none", "neighbours_Å": "O 2.42, O 2.47, O 2.61, O 2.61", "cell's_moment_μB": 0, "atoms_within_3.6_Å_of_the_guest_xyz": "O 0.16 -2.41 -0.03; O 1.63 -1.04 -1.54; O 0.57 0.37 2.52; O 1.08 2.27 0.71; Si 1.39 -2.58 -1.08; Si 1.51 1.69 2.18; O -1.26 3.11 0.47"}}}}, "charges_with_no_value": {"0": "In r²SCAN an electron lies in the film, away from the guest, in most or all of the cells."}, "run_times": ["the guest's starting places, by geometry alone, 2 runs: 12 s each on 4 vCPUs (AMD EPYC).", "relaxations with a learned potential, and not DFT, 8 runs (111 atoms): 5 to 22 s each on one shared H100.", "relaxations at each charge, in r²SCAN at the searches' cutoff, in our DFT code, 2 runs (111 atoms): 569 to 630 s each on 8 vCPUs (AMD EPYC).", "single points in r²SCAN, then r²SCAN+rVV10, then PBEsol, with the search for lower states, in our DFT code, 4 runs (110 to 111 atoms): 52 to 90 s each on 8 vCPUs (AMD EPYC, Intel Xeon).", "single points in HSE06, then DD-PBE0, with the search for lower states, in our DFT code, 4 runs (110 to 111 atoms): 15 to 18 s each on one H200.", "relaxations of the film with the guest taken out, in r²SCAN at the searches' cutoff, in our DFT code, 2 runs (110 atoms): 31 to 44 s each on 4 vCPUs (AMD EPYC).", "the free atom in r²SCAN, in our DFT code (1 atoms): 24 s on 8 vCPUs (AMD EPYC).", "the free atom in r²SCAN+rVV10, in our DFT code (1 atoms): 30 s on 8 vCPUs (AMD EPYC).", "the free atom in PBEsol, in our DFT code (1 atoms): 10 s on 8 vCPUs (AMD EPYC).", "the free atom in HSE06, in our DFT code (1 atoms): 23 s on 8 vCPUs (AMD EPYC).", "the free atom in DD-PBE0, in our DFT code (1 atoms): 55 s on 8 vCPUs (AMD EPYC).", "the guest's own crystal, relaxed in r²SCAN, in our DFT code (1 atoms): 10 s on 8 vCPUs (AMD EPYC).", "the guest's own crystal, relaxed in r²SCAN+rVV10, in our DFT code (1 atoms): 10 s on 8 vCPUs (AMD EPYC).", "the guest's own crystal, relaxed in PBEsol, in our DFT code (1 atoms): 8 s on 8 vCPUs (AMD EPYC)."]}